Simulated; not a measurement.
{"subject": "A step of wet etching: the Si–Si bond of SiF₃–Si(SiH₃)₃, attacked in water by OH⁻, with 3 further water molecules", "context": "The cluster is a free molecule that stands for one site of silicon, with no lattice to hold it. The etchant is met in TMAH, KOH and ammonia baths. Clusters and etchants are crossed systematically, so this needn't be a workable etch, and one step's rate isn't a film's etch rate.", "cluster_smiles": "F[Si:1](F)(F)[Si:2]([SiH3])([SiH3])[SiH3]", "etchant_smiles": "[OH-:3]", "numbered_atoms": "1 is the centre, 2 leaves it, and 3 or an atom like it attacks. Protons on N, O, S and halogens are free to move, so the names are of the starting forms.", "total_charge": -1, "method": {"search": "A learned potential (OrbMol-v2), with a correction for the solvent that we fitted to DFT, searched at random for the complexes, intermediates and saddles, with protons passing directly or by way of the other molecules. It kept only paths on which the named etchant breaks the named bond, though a water may bind the centre too, and which leave the cluster's other bonds whole. So an attack by another of the molecules, on another bond or on a capping group may be faster. Most of that search ran on a quicker network that we taught to copy the potential, which then refined the lowest. All structures are closed shells, so no path by way of radicals, or of the solid's own electrons and holes, was searched.", "structures_and_vibrations": "B3LYP-D4 in PySCF, in a C-PCM continuum of water with SMD's radii (but at least 2 Å for metals), then converged the lowest candidates, followed each saddle downhill to both its ends by relaxations in short steps, and gave the vibrations, by differences of its forces. Its basis is def2-SVP on H to F, and def2-TZVP on heavier atoms without the main groups' f functions, with diffuse functions on N, chalcogens and halogens. Every structure, vibration and energy here is from DFT or beyond. ", "energies": "Final energies are single points by PySCF, in the def2-TZVPD basis with density fitting, in SMD's continuum of water at 25 °C, with SMD18's radii for Br and I and at least 2 Å for each metal. Elements past Kr have def2's scalar-relativistic core potentials, and there is no other relativity, no spin–orbit coupling and no counterpoise correction. The second continuum is C-PCM, with 1.2 times the van der Waals radii (1.32 Å for H, and at least 2.4 Å for metals) and no surface tensions. The values in a vacuum are on the same structures. There most ions with two or more negative charges don't bind their last electrons, which only the basis holds in. CCSD(T) is a composite estimate of its basis limit in a vacuum, with ωB97M-V's solvation energy added: Hartree–Fock in quadruple zeta, MP2's correlation extrapolated from triple and quadruple zeta (both by PySCF), and Psi4's DLPNO-CCSD(T) less its local MP2 in triple zeta, with its normal cut-offs, but for a tight one on pairs and looser ones on triples. The bases are jun-cc-pV(n+d)Z for H, B to F and Al to Cl, cc-pwCVnZ for the d block, and aug-cc-pwCVnZ less its highest diffuse shell for the heavier p block, with core potentials from Cu on. The d block's outer cores and the heavier p block's d shells are correlated, and other cores are frozen. On 14 small reactions of ours, the local approximation was 0.014 eV (0.6% of their mean size) from canonical CCSD(T) on average, and at most 0.04 eV (3%), and bound every complex a little too weakly.", "charges_and_bond_orders": "Charges, Wiberg's bond orders (both in intrinsic atomic orbitals) and frontier levels are ωB97M-V's in SMD. Atoms are numbered by their lines in that point's own structure, and angles are in degrees.", "free_energies": "A free energy adds to each method's energy the zero-point and thermal terms of a rigid rotor and harmonic oscillator, with Grimme's free-rotor entropy for soft modes, at 1 mol/L. Each state is the lowest arrangement that was found for it, with no symmetry number or entropy of conformers, so values are for one bond. Changes of conformer and of hydrogen bonds, the moves of protons away from an intermediate's centre or within the reactants' and products' complexes, and a metal's uptake of water are all taken to be fast.", "barriers_and_rates": "The barrier is the largest rise in free energy along the path, from the separate reactants, their complex, or any intermediate that is reached before that rise's top. B3LYP-D4, with estimated thermal terms, judges which minima off the path are so reached. But where such a minimum seemed deep enough to raise the barrier, and its way in lay within about 30 kJ/mol of that top, ωB97M-V at 25 °C settles it for all methods. Every method's barrier is along the path that is lowest by ωB97M-V, which needn't be its own lowest. Rates are Eyring's, with no tunnelling or recrossing. The continuum is that of pure water at 25 °C at every temperature, which is a rough stand-in for a hot or concentrated bath, and its own entropy is counted in the energy. Bringing molecules together costs a gas's entropy here, so a barrier from the separate reactants probably grows too fast with temperature, by roughly 15 kJ/mol in 100 K, and these rates give no reliable activation energy."}, "known_errors": "These calculations missed their check against measurements, in every method. On 31 measured rates of molecules in water, ωB97M-V's barriers are 13 kJ/mol (17%) off on average, which is over a hundredfold in rate. It orders 49 of 53 clearly different pairs of molecules' rates rightly, but its differences are about as far off as the measured ones are large. Against 19 etch rates of Si, Ge and their compounds, each taken as one site's barrier, it's 27 kJ/mol (30%) off, and orders only 16 of 21 clear pairs rightly, so it doesn't predict selectivities. Its 22 activation energies are 30 kJ/mol (51%) too low on average. No molecule tested an oxidation, fluoride's attack on Si, or any bond of Si or Ge but Si–O, and nothing tested HfO₂, ZrO₂, a low-k film or any III–V compound but AlN. For Si–Si and Si–H bonds, ωB97M-V's barriers are 4 kJ/mol (5%) off on average against five etch rates of silicon, in baths with no oxidant. Water's own path also runs in such a bath, so a barrier above water's doesn't mean that this etchant slows the step. In our own tests, three new searches in place of the one, with an earlier and less thorough way of following them up, moved 102 barriers by 4 kJ/mol (6%) on average, 13 of them by over 10, and by at most 26. Converging and vibrating the structures again in a triple-zeta basis on every atom moved 21 smaller cases' barriers by 1.2 kJ/mol (1.4%) on average, and by at most 4. The forces leave out the grid's response. Adding it, on a finer grid, moved 34 structures' free energies by 0.3 kJ/mol on average (0.4% of a typical barrier), and by at most 3.", "separate_reactants": {"about": "The zero of every level is the cluster alone at 1 mol/L, and the etchant together with its waters at 1 mol/L, each in the continuum.", "cluster": {"centre": "Si2", "centre's_charge": 1.72, "centre's_neighbours": [{"atoms": "Si2–Si5", "group": "Si(Si)(Si)(Si), which leaves", "length_ang": 2.315, "bond_order": 0.93, "charge": -0.29}, {"atoms": "Si2–F1", "group": "F", "length_ang": 1.605, "bond_order": 0.65, "charge": -0.57, "hydrogen_bonds_accepted": 0, "angle_from_the_leaving_atom": 114}, {"atoms": "Si2–F3", "group": "F", "length_ang": 1.605, "bond_order": 0.65, "charge": -0.57, "hydrogen_bonds_accepted": 0, "angle_from_the_leaving_atom": 114}, {"atoms": "Si2–F4", "group": "F", "length_ang": 1.605, "bond_order": 0.65, "charge": -0.57, "hydrogen_bonds_accepted": 0, "angle_from_the_leaving_atom": 114}], "highest_filled_eV": -10.088, "lowest_empty_eV": 0.757}, "etchant_with_its_waters": {"molecules": "OH⁻ + 3 H₂O", "highest_filled_eV": -9.85}}, "mechanism": "associative: the centre takes a new group, and the bond breaks afterwards", "lowest_path_found": [{"point": "held point 1", "what": "No lower saddle was found for this part, in which Si2–O12 forms and H27 moves from O12 to O10. In its place this is the structure relaxed with Si2–O12 held apart, from which DFT falls to the bonded side when it's let go.", "force_left_on_that_bond_eV_per_ang": 0.09, "free_energy_at_25_C_kJ_per_mol": {"ωB97M-V": 32.6, "PBE0-D3(BJ)": 38.8, "r²SCAN-D4": 33.1, "LC-ωPBE-D3(BJ)": 37.9, "ωB97M-V in C-PCM": 36.7}, "energy_without_thermal_terms_by_ωB97M-V_kJ_per_mol": -28.1, "centre": "Si2", "centre's_charge": 1.71, "centre's_neighbours": [{"atoms": "Si2–Si5", "group": "Si(Si)(Si)(Si), which leaves", "length_ang": 2.315, "bond_order": 0.93, "charge": -0.26}, {"atoms": "Si2–F1", "group": "F", "length_ang": 1.61, "bond_order": 0.64, "charge": -0.58, "hydrogen_bonds_accepted": 0, "angle_from_the_leaving_atom": 112}, {"atoms": "Si2–F3", "group": "F", "length_ang": 1.608, "bond_order": 0.64, "charge": -0.57, "hydrogen_bonds_accepted": 0, "angle_from_the_leaving_atom": 116}, {"atoms": "Si2–F4", "group": "F", "length_ang": 1.604, "bond_order": 0.65, "charge": -0.57, "hydrogen_bonds_accepted": 0, "angle_from_the_leaving_atom": 115}, {"atoms": "Si2–O12", "group": "OH₂", "length_ang": 3.367, "bond_order": 0, "charge": -0.84, "hydrogen_bonds_accepted": 0, "angle_from_the_leaving_atom": 67}]}, {"point": "intermediate 1", "what": "an adduct", "molecules": "Si₅H₁₀OF₃⁻ + 3 H₂O", "free_energy_at_25_C_kJ_per_mol": {"ωB97M-V": -75.9, "PBE0-D3(BJ)": -67.9, "r²SCAN-D4": -72.1, "LC-ωPBE-D3(BJ)": -71.4, "ωB97M-V in C-PCM": -79.0}, "energy_without_thermal_terms_by_ωB97M-V_kJ_per_mol": -154.2, "centre": "Si2", "centre's_charge": 1.7, "centre's_neighbours": [{"atoms": "Si2–Si5", "group": "Si(Si)(Si)(Si), which leaves", "length_ang": 2.354, "bond_order": 0.82, "charge": -0.29}, {"atoms": "Si2–F1", "group": "F", "length_ang": 1.722, "bond_order": 0.48, "charge": -0.66, "hydrogen_bonds_accepted": 0, "angle_from_the_leaving_atom": 91}, {"atoms": "Si2–F3", "group": "F", "length_ang": 1.655, "bond_order": 0.58, "charge": -0.61, "hydrogen_bonds_accepted": 0, "angle_from_the_leaving_atom": 122}, {"atoms": "Si2–F4", "group": "F", "length_ang": 1.734, "bond_order": 0.47, "charge": -0.66, "hydrogen_bonds_accepted": 0, "angle_from_the_leaving_atom": 89}, {"atoms": "Si2–O11", "group": "OH", "length_ang": 1.671, "bond_order": 0.71, "charge": -0.9, "hydrogen_bonds_accepted": 1, "angle_from_the_leaving_atom": 122}]}, {"point": "saddle 1", "what": "Between the two ends of its descents, Si2–Si5 breaks.", "unstable_mode_per_cm": "77i", "that_mode_mostly_changes": ["Si2–Si5"], "free_energy_at_25_C_kJ_per_mol": {"ωB97M-V": -39.7, "PBE0-D3(BJ)": -30.3, "r²SCAN-D4": -37.3, "LC-ωPBE-D3(BJ)": -16.0, "ωB97M-V in C-PCM": -46.0}, "energy_without_thermal_terms_by_ωB97M-V_kJ_per_mol": -111.1, "centre": "Si2", "centre's_charge": 2.02, "centre's_neighbours": [{"atoms": "Si2–Si5", "group": "Si(Si)(Si)(Si), which leaves", "length_ang": 3.135, "bond_order": 0.21, "charge": -0.52}, {"atoms": "Si2–F1", "group": "F", "length_ang": 1.622, "bond_order": 0.6, "charge": -0.6, "hydrogen_bonds_accepted": 0, "angle_from_the_leaving_atom": 171}, {"atoms": "Si2–F3", "group": "F", "length_ang": 1.602, "bond_order": 0.63, "charge": -0.57, "hydrogen_bonds_accepted": 0, "angle_from_the_leaving_atom": 73}, {"atoms": "Si2–F4", "group": "F", "length_ang": 1.603, "bond_order": 0.63, "charge": -0.57, "hydrogen_bonds_accepted": 0, "angle_from_the_leaving_atom": 81}, {"atoms": "Si2–O9", "group": "OH", "length_ang": 1.593, "bond_order": 0.86, "charge": -0.92, "hydrogen_bonds_accepted": 0, "angle_from_the_leaving_atom": 87}]}, {"point": "intermediate 2", "what": "an intermediate with the bond broken and a new group on the centre", "molecules": "SiHOF₃ + Si₄H₉⁻ + 3 H₂O", "free_energy_at_25_C_kJ_per_mol": {"ωB97M-V": -49.8, "PBE0-D3(BJ)": -45.0, "r²SCAN-D4": -52.2, "LC-ωPBE-D3(BJ)": -22.6, "ωB97M-V in C-PCM": -54.8}, "energy_without_thermal_terms_by_ωB97M-V_kJ_per_mol": -121.3, "centre": "Si2", "centre's_charge": 2.12, "centre's_neighbours": [{"atoms": "Si2–Si5", "group": "Si(Si)(Si)(Si), which leaves", "length_ang": 4.782, "bond_order": 0, "charge": -0.53}, {"atoms": "Si2–F1", "group": "F", "length_ang": 1.59, "bond_order": 0.65, "charge": -0.57, "hydrogen_bonds_accepted": 0, "angle_from_the_leaving_atom": 102}, {"atoms": "Si2–F3", "group": "F", "length_ang": 1.59, "bond_order": 0.65, "charge": -0.57, "hydrogen_bonds_accepted": 0, "angle_from_the_leaving_atom": 58}, {"atoms": "Si2–F4", "group": "F", "length_ang": 1.593, "bond_order": 0.65, "charge": -0.57, "hydrogen_bonds_accepted": 0, "angle_from_the_leaving_atom": 151}, {"atoms": "Si2–O11", "group": "OH", "length_ang": 1.576, "bond_order": 0.88, "charge": -0.94, "hydrogen_bonds_accepted": 1, "angle_from_the_leaving_atom": 63}], "imaginary_modes_counted_as_real_per_cm": ["20i"]}, {"point": "saddle 2", "what": "Between the two ends of its descents, H27 moves from O11 to O12.", "unstable_mode_per_cm": "467i", "that_mode_mostly_changes": ["O12–H27", "O11–H27"], "free_energy_at_25_C_kJ_per_mol": {"ωB97M-V": -48.0, "PBE0-D3(BJ)": -46.7, "r²SCAN-D4": -55.5, "LC-ωPBE-D3(BJ)": -23.4, "ωB97M-V in C-PCM": -51.8}, "energy_without_thermal_terms_by_ωB97M-V_kJ_per_mol": -113.7, "note": "By ωB97M-V, with the thermal terms, it lies under a neighbouring minimum, and so is no barrier from that side.", "centre": "Si2", "centre's_charge": 2.1, "centre's_neighbours": [{"atoms": "Si2–Si5", "group": "Si(Si)(Si)(Si), which leaves", "length_ang": 4.742, "bond_order": 0, "charge": -0.53}, {"atoms": "Si2–F1", "group": "F", "length_ang": 1.597, "bond_order": 0.64, "charge": -0.58, "hydrogen_bonds_accepted": 0, "angle_from_the_leaving_atom": 99}, {"atoms": "Si2–F3", "group": "F", "length_ang": 1.596, "bond_order": 0.64, "charge": -0.58, "hydrogen_bonds_accepted": 0, "angle_from_the_leaving_atom": 58}, {"atoms": "Si2–F4", "group": "F", "length_ang": 1.598, "bond_order": 0.64, "charge": -0.58, "hydrogen_bonds_accepted": 0, "angle_from_the_leaving_atom": 154}, {"atoms": "Si2–O11", "group": "OH", "length_ang": 1.566, "bond_order": 0.94, "charge": -0.99, "hydrogen_bonds_accepted": 1, "angle_from_the_leaving_atom": 65}], "other_changing_bonds": [{"atoms": "O11–H27", "length_ang": 1.19, "bond_order": 0.43}, {"atoms": "O12–H27", "length_ang": 1.221, "bond_order": 0.4}], "other_imaginary_modes_counted_as_real_per_cm": ["11i"]}, {"point": "intermediate 3", "what": "an intermediate with the bond broken and a new group on the centre", "molecules": "SiOF₃⁻ + Si₄H₉⁻ + H₃O⁺ + 2 H₂O", "free_energy_at_25_C_kJ_per_mol": {"ωB97M-V": -36.2, "PBE0-D3(BJ)": -35.8, "r²SCAN-D4": -45.1, "LC-ωPBE-D3(BJ)": -13.4, "ωB97M-V in C-PCM": -40.2}, "energy_without_thermal_terms_by_ωB97M-V_kJ_per_mol": -108.5, "centre": "Si2", "centre's_charge": 2.07, "centre's_neighbours": [{"atoms": "Si2–Si5", "group": "Si(Si)(Si)(Si), which leaves", "length_ang": 4.696, "bond_order": 0, "charge": -0.51}, {"atoms": "Si2–F1", "group": "F", "length_ang": 1.603, "bond_order": 0.63, "charge": -0.59, "hydrogen_bonds_accepted": 0, "angle_from_the_leaving_atom": 107}, {"atoms": "Si2–F3", "group": "F", "length_ang": 1.602, "bond_order": 0.63, "charge": -0.58, "hydrogen_bonds_accepted": 0, "angle_from_the_leaving_atom": 56}, {"atoms": "Si2–F4", "group": "F", "length_ang": 1.606, "bond_order": 0.63, "charge": -0.59, "hydrogen_bonds_accepted": 0, "angle_from_the_leaving_atom": 146}, {"atoms": "Si2–O11", "group": "O", "length_ang": 1.557, "bond_order": 1.0, "charge": -1.04, "hydrogen_bonds_accepted": 2, "angle_from_the_leaving_atom": 64}]}, {"point": "saddle 3", "what": "Between the two ends of its descents, H26 moves from O12 to Si5.", "unstable_mode_per_cm": "870i", "that_mode_mostly_changes": ["O12–H26", "Si5–H26"], "free_energy_at_25_C_kJ_per_mol": {"ωB97M-V": -30.1, "PBE0-D3(BJ)": -33.0, "r²SCAN-D4": -46.8, "LC-ωPBE-D3(BJ)": -13.6, "ωB97M-V in C-PCM": -35.0}, "energy_without_thermal_terms_by_ωB97M-V_kJ_per_mol": -93.8, "centre": "Si2", "centre's_charge": 2.05, "centre's_neighbours": [{"atoms": "Si2–Si5", "group": "Si(Si)(Si)(Si), which leaves", "length_ang": 4.566, "bond_order": 0, "charge": -0.38}, {"atoms": "Si2–F1", "group": "F", "length_ang": 1.607, "bond_order": 0.62, "charge": -0.59, "hydrogen_bonds_accepted": 0, "angle_from_the_leaving_atom": 102}, {"atoms": "Si2–F3", "group": "F", "length_ang": 1.609, "bond_order": 0.62, "charge": -0.59, "hydrogen_bonds_accepted": 0, "angle_from_the_leaving_atom": 151}, {"atoms": "Si2–F4", "group": "F", "length_ang": 1.607, "bond_order": 0.62, "charge": -0.59, "hydrogen_bonds_accepted": 0, "angle_from_the_leaving_atom": 57}, {"atoms": "Si2–O11", "group": "O", "length_ang": 1.553, "bond_order": 1.05, "charge": -1.07, "hydrogen_bonds_accepted": 2, "angle_from_the_leaving_atom": 66}], "other_changing_bonds": [{"atoms": "Si5–H26", "length_ang": 1.875, "bond_order": 0.49}, {"atoms": "O12–H26", "length_ang": 1.22, "bond_order": 0.42}], "other_imaginary_modes_counted_as_real_per_cm": ["20i"]}, {"point": "the products' complex", "molecules": "SiH₂O₂F₃⁻ + Si₄H₁₀ + 2 H₂O", "free_energy_at_25_C_kJ_per_mol": {"ωB97M-V": -169.5, "PBE0-D3(BJ)": -141.2, "r²SCAN-D4": -157.9, "LC-ωPBE-D3(BJ)": -156.0, "ωB97M-V in C-PCM": -168.3}, "energy_without_thermal_terms_by_ωB97M-V_kJ_per_mol": -242.9, "centre": "Si2", "centre's_charge": 2.0, "centre's_neighbours": [{"atoms": "Si2–Si5", "group": "SiH(Si)(Si)(Si), which leaves", "length_ang": 4.345, "bond_order": 0, "charge": -0.0}, {"atoms": "Si2–F1", "group": "F", "length_ang": 1.644, "bond_order": 0.59, "charge": -0.61, "hydrogen_bonds_accepted": 0}, {"atoms": "Si2–F3", "group": "F", "length_ang": 1.702, "bond_order": 0.5, "charge": -0.66, "hydrogen_bonds_accepted": 0}, {"atoms": "Si2–F4", "group": "F", "length_ang": 1.72, "bond_order": 0.48, "charge": -0.63, "hydrogen_bonds_accepted": 1}, {"atoms": "Si2–O10", "group": "OH", "length_ang": 1.677, "bond_order": 0.68, "charge": -0.88, "hydrogen_bonds_accepted": 1}, {"atoms": "Si2–O11", "group": "OH", "length_ang": 1.665, "bond_order": 0.71, "charge": -0.92, "hydrogen_bonds_accepted": 0}]}], "barrier": {"at_25_C_kJ_per_mol": {"ωB97M-V": 45.8, "PBE0-D3(BJ)": 38.8, "r²SCAN-D4": 34.8, "LC-ωPBE-D3(BJ)": 57.9, "ωB97M-V in C-PCM": 43.9}, "range_over_the_methods_kJ_per_mol": 23.1, "that_range_as_percent_of_ωB97M-V's_barrier": 50, "by_ωB97M-V_it_runs": "from intermediate 1 to saddle 3", "its_parts_by_ωB97M-V_kJ_per_mol": {"energy_in_a_vacuum": 11.1, "the_continuum": 49.3, "zero_point_energy": -14.4, "thermal_enthalpy": -2.1, "minus_T_times_entropy": 1.9}, "the_same_rise_by_the_structures'_B3LYP-D4_kJ_per_mol": 45.2}, "rates": [{"celsius": 25, "barrier_by_ωB97M-V_kJ_per_mol": 45.8, "log10_of_the_rate_per_second_with_1_mol_per_L_of_etchant": {"ωB97M-V": 4.8, "PBE0-D3(BJ)": 6.0, "r²SCAN-D4": 6.7, "LC-ωPBE-D3(BJ)": 2.6, "ωB97M-V in C-PCM": 5.1}}, {"celsius": 80, "barrier_by_ωB97M-V_kJ_per_mol": 46.6, "log10_of_the_rate_per_second_with_1_mol_per_L_of_etchant": {"ωB97M-V": 6.0, "PBE0-D3(BJ)": 5.6, "r²SCAN-D4": 6.5, "LC-ωPBE-D3(BJ)": 4.2, "ωB97M-V in C-PCM": 6.0}}], "no_reactants'_complex": "By ωB97M-V at 25 °C, the lowest that was found lies above both the separate reactants and a saddle or held point that leads on from it, so it's left out, and the path starts from the separate reactants.", "net_reaction": {"about": "That bond's reaction with the neutral reagent, between separate molecules in the continuum with no explicit water, each at 1 mol/L but for water, which is pure. Against eight measured equilibria, ωB97M-V's net reactions are 28 kJ/mol (109%) too favourable for the four in which HF replaces a borate's OH, and 6 (47%) off on average for the rest.", "smiles": "F[Si](F)(F)[Si]([SiH3])([SiH3])[SiH3] + O >> O[Si](F)(F)F + [SiH3][SiH]([SiH3])[SiH3]", "free_energy_at_25_C_kJ_per_mol": {"ωB97M-V": -106.1, "PBE0-D3(BJ)": -89.1, "r²SCAN-D4": -104.4, "LC-ωPBE-D3(BJ)": -92.0, "CCSD(T)": -107.5, "ωB97M-V in C-PCM": -111.1}, "energy_without_thermal_terms_by_ωB97M-V_kJ_per_mol": -83.7}, "other_saddles_or_held_points": {"about": "These are the structures' own B3LYP-D4 energies, with no thermal terms, above the separate reactants. None is on the paths above.", "list": [{"between": ["the products' complex", "an intermediate with the bond broken and a new group on the centre"], "is_a_saddle": true, "energy_kJ_per_mol": -104.8, "changing_bonds_ang": ["Si–H 1.92", "O–H 1.17"]}, {"between": ["intermediate 1", "an adduct"], "is_a_saddle": true, "energy_kJ_per_mol": -104.5, "changing_bonds_ang": ["Si–O 2.35"]}, {"between": ["the products' complex", "an intermediate with the bond broken and a new group on the centre"], "is_a_saddle": true, "energy_kJ_per_mol": -95.9, "changing_bonds_ang": ["Si–H 1.85", "O–H 1.24"]}, {"between": ["an intermediate with the bond broken and a new group on the centre", "an adduct"], "is_a_saddle": true, "energy_kJ_per_mol": -70.7, "changing_bonds_ang": ["Si–Si 3.27"]}, {"between": ["an intermediate with the bond broken and a new group on the centre", "an adduct"], "is_a_saddle": true, "energy_kJ_per_mol": -63.7, "changing_bonds_ang": ["Si–Si 3.48", "O–H 1.07", "O–H 1.42"]}, {"between": ["intermediate 1", "an adduct"], "is_a_saddle": true, "energy_kJ_per_mol": -49.0, "changing_bonds_ang": ["O–H 1.35", "O–H 1.06", "O–H 1.44", "O–H 1.11"]}, {"between": ["the reactants' complex", "an adduct"], "is_a_saddle": false, "energy_kJ_per_mol": -22.3, "changing_bonds_ang": ["Si–O 3.37"]}]}, "starts_in_the_search": 7637, "series": ["SiF₃ bound to a larger piece of Si or SiGe, in which what changes is the group that leaves", "SiF₃–Si(SiH₃)₃ with each etchant"], "structures_ang": {"the separate cluster": ["F 0.312 1.531 -2.789", "Si 0.456 0.065 -2.152", "F 1.950 -0.392 -2.521", "F -0.487 -0.865 -3.059", "Si -0.025 -0.011 0.111", "Si -2.262 0.673 0.336", "Si 1.475 1.482 1.132", "Si 0.302 -2.230 0.813", "H -2.435 2.026 -0.248", "H -3.152 -0.288 -0.362", "H -2.603 0.707 1.780", "H 2.870 1.041 0.877", "H 1.276 2.846 0.581", "H 1.217 1.493 2.594", "H 1.708 -2.636 0.563", "H 0.015 -2.308 2.268", "H -0.617 -3.132 0.076"], "held point 1": ["F 1.080 2.574 1.799", "Si 0.674 1.486 0.684", "F 0.543 2.365 -0.657", "F 2.012 0.625 0.478", "Si -1.189 0.255 1.298", "Si -0.715 -2.022 0.973", "Si -1.501 0.744 3.574", "Si -3.010 1.006 0.016", "O 2.601 1.533 -2.884", "O 1.909 -0.965 -2.516", "O 3.428 -2.206 -0.801", "O -0.535 -0.445 -1.796", "H 0.636 -2.222 0.401", "H -1.738 -2.632 0.090", "H -0.769 -2.708 2.293", "H -2.666 -0.022 4.086", "H -0.296 0.363 4.356", "H -1.758 2.196 3.764", "H -3.773 -0.168 -0.478", "H -2.552 1.818 -1.138", "H -3.906 1.839 0.859", "H 1.970 2.029 -2.343", "H 1.898 -1.444 -3.357", "H 2.824 -1.736 -1.474", "H 2.337 0.560 -2.755", "H 2.824 -2.531 -0.118", "H 0.418 -0.664 -2.087", "H -0.747 0.373 -2.267"], "intermediate 1": ["F -2.656 -0.111 0.712", "Si -1.143 -0.402 1.482", "F -1.942 -1.249 2.658", "F 0.348 -0.772 2.285", "Si -0.307 -1.443 -0.457", "Si -1.586 -0.961 -2.356", "Si -0.263 -3.768 -0.176", "Si 1.903 -0.780 -0.858", "O 1.455 2.318 2.461", "O -1.108 2.884 -0.416", "O -0.966 1.237 1.755", "O 1.533 3.527 -0.017", "H -1.726 0.512 -2.535", "H -0.964 -1.501 -3.597", "H -2.955 -1.537 -2.254", "H 0.571 -4.141 0.999", "H -1.633 -4.305 0.050", "H 0.300 -4.458 -1.369", "H 2.406 -1.319 -2.153", "H 2.016 0.702 -0.921", "H 2.816 -1.259 0.214", "H 2.167 1.662 2.517", "H -1.277 2.331 -1.195", "H -1.152 2.261 0.353", "H 0.597 3.312 -0.262", "H -0.089 1.522 2.111", "H 1.581 2.757 1.583", "H 2.073 2.982 -0.610"], "saddle 1": ["F 1.504 -3.221 2.665", "Si 0.984 -1.941 1.814", "F 1.826 -0.801 2.561", "F -0.548 -1.952 2.288", "Si 0.073 0.801 0.597", "Si -0.333 2.272 2.381", "Si 2.087 1.750 -0.141", "Si -1.283 1.870 -1.000", "O 1.373 -2.388 0.335", "O -2.384 -1.582 -0.220", "O -1.445 -1.745 -2.795", "O 1.153 -1.416 -2.063", "H 0.617 2.054 3.516", "H -0.248 3.736 2.077", "H -1.695 2.078 2.970", "H 2.490 1.206 -1.479", "H 3.238 1.446 0.763", "H 2.105 3.236 -0.317", "H -1.025 1.367 -2.384", "H -2.743 1.647 -0.764", "H -1.128 3.357 -1.090", "H -1.588 -2.640 -3.140", "H -1.853 -1.747 -1.895", "H 1.233 -1.892 -0.532", "H 0.215 -1.494 -2.381", "H -1.649 -1.077 0.188", "H -2.374 -2.439 0.236", "H 1.399 -0.486 -2.190"], "intermediate 2": ["F 0.109 -2.822 2.914", "Si 0.903 -1.463 3.139", "F -0.173 -0.349 3.500", "F 1.740 -1.690 4.475", "Si -0.971 1.396 -0.205", "Si -0.884 1.431 -2.554", "Si -3.104 2.365 -0.025", "Si -1.705 -0.835 -0.090", "O 2.915 -0.021 -1.620", "O 2.192 -2.465 -0.541", "O 1.805 -1.113 1.895", "O 2.187 1.064 0.775", "H 0.318 0.698 -3.073", "H -0.743 2.816 -3.106", "H -2.035 0.839 -3.312", "H -3.085 3.835 -0.310", "H -3.665 2.252 1.358", "H -4.178 1.819 -0.917", "H -0.675 -1.797 -0.594", "H -2.951 -1.188 -0.846", "H -1.982 -1.282 1.312", "H 2.230 0.239 -2.257", "H 2.037 -2.108 0.359", "H 2.659 -0.933 -1.336", "H 1.304 -2.678 -0.868", "H 2.518 0.765 -0.115", "H 1.971 -0.154 1.458", "H 1.261 1.378 0.586"], "saddle 2": ["F 0.133 -2.789 2.795", "Si 0.961 -1.455 3.085", "F -0.123 -0.346 3.465", "F 1.725 -1.759 4.455", "Si -0.969 1.369 -0.200", "Si -0.884 1.373 -2.549", "Si -3.051 2.437 -0.010", "Si -1.779 -0.831 -0.035", "O 2.881 -0.069 -1.631", "O 2.175 -2.460 -0.473", "O 1.913 -1.058 1.907", "O 2.165 1.009 0.695", "H 0.276 0.570 -3.060", "H -0.671 2.742 -3.116", "H -2.068 0.833 -3.294", "H -2.971 3.897 -0.335", "H -3.594 2.382 1.385", "H -4.159 1.913 -0.873", "H -0.743 -1.840 -0.426", "H -2.980 -1.182 -0.861", "H -2.162 -1.202 1.363", "H 2.206 0.172 -2.287", "H 2.073 -2.052 0.417", "H 2.633 -0.982 -1.336", "H 1.267 -2.669 -0.744", "H 2.487 0.696 -0.206", "H 2.035 -0.016 1.345", "H 1.223 1.317 0.523"], "intermediate 3": ["F -0.168 -2.544 3.154", "Si 0.618 -1.146 3.170", "F -0.534 -0.033 3.197", "F 1.234 -1.082 4.651", "Si -0.798 1.305 -0.577", "Si -1.316 1.791 -2.814", "Si -2.741 2.199 0.392", "Si -1.514 -0.932 -0.611", "O 3.276 -0.498 -1.327", "O 2.147 -2.637 -0.082", "O 1.666 -0.992 2.029", "O 2.197 0.909 0.567", "H -0.390 1.101 -3.766", "H -1.178 3.249 -3.127", "H -2.692 1.428 -3.284", "H -2.743 3.696 0.387", "H -2.884 1.815 1.831", "H -4.042 1.813 -0.243", "H -0.558 -1.815 -1.355", "H -2.850 -1.218 -1.226", "H -1.590 -1.524 0.759", "H 2.859 -0.331 -2.187", "H 1.915 -2.111 0.725", "H 2.882 -1.351 -1.002", "H 1.295 -2.840 -0.501", "H 2.658 0.448 -0.220", "H 1.972 0.104 1.255", "H 1.280 1.195 0.208"], "saddle 3": ["F 1.577 0.113 -3.679", "Si 0.703 1.333 -3.108", "F 0.750 2.408 -4.304", "F 1.648 1.996 -1.990", "Si 0.465 0.288 1.332", "Si -0.342 -0.953 3.154", "Si 1.560 -1.395 0.114", "Si 2.283 1.451 2.254", "O -1.779 -1.507 -2.275", "O -3.318 -0.659 -0.182", "O -0.725 0.949 -2.632", "O -1.784 1.532 -0.377", "H 0.670 -1.801 3.853", "H -1.431 -1.883 2.724", "H -0.942 -0.080 4.208", "H 2.359 -0.844 -1.019", "H 2.507 -2.233 0.911", "H 0.590 -2.354 -0.498", "H 3.063 2.172 1.204", "H 3.268 0.594 2.981", "H 1.844 2.491 3.232", "H -1.072 -2.087 -1.954", "H -2.795 -1.086 -0.909", "H -1.335 -0.633 -2.445", "H -3.043 -1.114 0.629", "H -0.880 1.141 0.343", "H -1.384 1.363 -1.306", "H -2.458 0.799 -0.260"], "the products' complex": ["F 1.127 -4.080 1.775", "Si 0.514 -2.831 0.898", "F -0.689 -3.867 0.285", "F 1.739 -1.817 1.554", "Si 0.012 1.002 -1.084", "Si 0.943 0.819 -3.228", "Si -2.083 -0.049 -1.057", "Si -0.272 3.256 -0.504", "O -0.777 0.609 2.837", "O -0.639 -1.864 1.637", "O 1.081 -2.593 -0.649", "O 2.013 0.739 2.657", "H 0.032 1.433 -4.231", "H 2.255 1.515 -3.302", "H 1.148 -0.608 -3.594", "H -2.750 0.106 0.262", "H -2.945 0.594 -2.086", "H -1.981 -1.495 -1.377", "H 1.027 3.980 -0.493", "H -1.174 3.927 -1.479", "H -0.882 3.369 0.848", "H 1.840 -1.993 -0.698", "H -1.544 -2.183 1.509", "H -1.277 1.192 2.246", "H -0.747 -0.262 2.373", "H 0.931 0.376 -0.103", "H 1.045 0.866 2.771", "H 2.055 -0.140 2.235"]}, "run_times": ["search by a learned potential (OrbMol-v2) plus a model of solvation (28 atoms): 690 s on 32 vCPUs (AMD EPYC).", "convergence of saddles, with the descents to their ends, by B3LYP-D4 in C-PCM water, in PySCF, 12 runs (28 atoms): 337 to 1,561 s each on 16 vCPUs (AMD EPYC, Intel Xeon).", "relaxation of the lowest candidates by B3LYP-D4 in C-PCM water, in PySCF, 5 runs (28 atoms): 548 to 775 s each on 16 vCPUs (AMD EPYC, Intel Xeon).", "vibrations by B3LYP-D4 in C-PCM water, in PySCF, 9 runs (28 atoms): 530 to 911 s each on 32 vCPUs (AMD EPYC).", "def2-TZVPD single points in PySCF, in four functionals in SMD water, and in ωB97M-V also in C-PCM and a vacuum, 15 runs (28 atoms): 490 to 824 s each on 8 vCPUs (AMD EPYC, Intel Xeon).", "search by a learned potential (OrbMol-v2) plus a model of solvation, 3 runs (11 to 17 atoms): 27 to 298 s each on 16 vCPUs (AMD EPYC).", "relaxation of the lowest candidates by B3LYP-D4 in C-PCM water, in PySCF (17 atoms): 242 s on 8 vCPUs (AMD EPYC).", "vibrations by B3LYP-D4 in C-PCM water, in PySCF, 2 runs (14 to 17 atoms): 98 to 302 s each on 16 vCPUs (AMD EPYC).", "relaxation of the lowest candidates by B3LYP-D4 in C-PCM water, in PySCF, 4 runs (3 to 14 atoms): 16 to 108 s each on 4 vCPUs (AMD EPYC).", "vibrations by B3LYP-D4 in C-PCM water, in PySCF, 3 runs (3 to 11 atoms): 7 to 101 s each on 4 vCPUs (AMD EPYC).", "search by a learned potential (OrbMol-v2) plus a model of solvation, 2 runs (3 to 6 atoms): 10 to 93 s each on 4 vCPUs (AMD EPYC).", "def2-TZVPD single points in PySCF, in four functionals in SMD water, and in ωB97M-V also in C-PCM and a vacuum, 5 runs (3 to 17 atoms): 18 to 233 s each on 4 vCPUs (AMD EPYC)."]}